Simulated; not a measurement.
{"formula": "TlCoMnCl6", "space_group": "P1", "property": "electric field gradients and quadrupole couplings", "method": {"name": "r²SCAN+U+rVV10 (U = 2.3 eV on Co and 1.7 eV on Mn)", "program": "dft", "known_error": "In our tests on 74 crystals, none a known magnet or with a U, 83 quadrupole couplings lay typically 10% from the measured ones, but small ones can be far off, and in four salts with nearly degenerate d orbitals Fe's Mössbauer splittings were mostly 1.6 to 3 times too large."}, "notes": ["The gradients are for atoms at rest. Vzz is the tensor's principal value of largest size. A coupling is the size of eQVzz/h, for the isotope's tabulated quadrupole moment Q (Stone, IAEA, INDC(NDS)-0833, 2021). A site's number counts its element's sites in the structure's order.", "Spin–orbit coupling is left out, which can move the gradients at and beside Tl. In our tests it moved some heavy elements' by next to nothing, and Bi's in Bi₂Se₃ by over half.", "We haven't compared a gradient at Tl with measurement, so the known error doesn't cover it.", "The gradients are those of the magnetic state, whose order, uneven filling of the orbitals or slight distortion can give a site a gradient or an asymmetry that the structure's symmetry forbids. Where it makes a site's atoms differ, the largest is given. An NQR line leaves out the hyperfine field of that order, which would split it.", "The remaining notes are on the crystal's structure and ground state.", "In our tests on five chlorides and bromides, the gap in r²SCAN with a U was up to 1.5 eV too narrow.", "r²SCAN+U+rVV10 can choose the wrong magnetic order, or give one to a crystal that really has none."], "caution": "Some of these results are doubtful; see the notes after them.", "structure": {"cell": {"a": 6.229, "b": 6.237, "c": 6.838, "alpha": 90.57, "beta": 91.43, "gamma": 117.88}, "sites": [["Tl", "1a", 0, 0, 0], ["Co", "1a", 0.3311, 0.6817, 0.4998], ["Mn", "1a", 0.6691, 0.3354, 0.5027], ["Cl", "1a", 0.0042, 0.6257, 0.2833], ["Cl", "1a", 0.3701, 0.9946, 0.7202], ["Cl", "1a", 0.3781, 0.365, 0.3029], ["Cl", "1a", 0.6319, 0.6199, 0.7044], ["Cl", "1a", 0.6383, 0.0039, 0.3122], ["Cl", "1a", 0.9971, 0.3699, 0.6948]], "relaxed_in": "r²SCAN+U+rVV10 (U = 2.3 eV on Co and 1.7 eV on Mn)", "starting_structure": "a calculated one from the Alexandria database"}, "values": {"sites": {"Tl": {"Vzz_1e21_V_per_m2": -6.32, "asymmetry": 0.51}, "Co": {"Vzz_1e21_V_per_m2": 7.88, "asymmetry": 0.63, "isotope": "59Co", "quadrupole_coupling_size_MHz": 80.1, "highest_NQR_line_MHz": 16.4}, "Mn": {"Vzz_1e21_V_per_m2": -3.1, "asymmetry": 0.28, "isotope": "55Mn", "quadrupole_coupling_size_MHz": 24.7, "highest_NQR_line_MHz": 7.3}, "Cl1": {"Vzz_1e21_V_per_m2": -7.78, "asymmetry": 0.3, "Vzz_axis": "at 86° to its shortest bond (to Co)", "isotope": "35Cl", "quadrupole_coupling_size_MHz": 15.4, "highest_NQR_line_MHz": 7.79}, "Cl2": {"Vzz_1e21_V_per_m2": -7.43, "asymmetry": 0.37, "Vzz_axis": "at 88° to its shortest bond (to Co)", "isotope": "35Cl", "quadrupole_coupling_size_MHz": 14.7, "highest_NQR_line_MHz": 7.5}, "Cl3": {"Vzz_1e21_V_per_m2": 13.1, "asymmetry": 0.8, "Vzz_axis": "towards a neighbouring Mn", "isotope": "35Cl", "quadrupole_coupling_size_MHz": 25.9, "highest_NQR_line_MHz": 14.3}, "Cl4": {"Vzz_1e21_V_per_m2": 12.2, "asymmetry": 0.84, "Vzz_axis": "towards a neighbouring Mn", "isotope": "35Cl", "quadrupole_coupling_size_MHz": 24.2, "highest_NQR_line_MHz": 13.4}, "Cl5": {"Vzz_1e21_V_per_m2": -11.9, "asymmetry": 0.88, "Vzz_axis": "at 90° to its shortest bond (to Mn)", "isotope": "35Cl", "quadrupole_coupling_size_MHz": 23.4, "highest_NQR_line_MHz": 13.1}, "Cl6": {"Vzz_1e21_V_per_m2": 13.0, "asymmetry": 0.92, "Vzz_axis": "towards a neighbouring Mn", "isotope": "35Cl", "quadrupole_coupling_size_MHz": 25.7, "highest_NQR_line_MHz": 14.6}}}, "ground_state": {"method": "r²SCAN+U+rVV10", "program": "dft", "energy_above_hull_meV_per_atom": 77, "magnetic_order": "ferrimagnetic", "kind_of_order_is_decided_in_this_method": false}, "notes_on_the_results": {"notes": ["By Löwdin's projections, Cl3's p orbital along the axis of Vzz holds 1.68 electrons, and the two across it 1.90 each on average; Cl4's p orbital along the axis of Vzz holds 1.69 electrons, and the two across it 1.89 each on average; Cl6's p orbital along the axis of Vzz holds 1.69 electrons, and the two across it 1.90 each on average. These counts move charge from anions to cations, so they compare only between sites with like neighbours, and to about 0.03 electron. In our tests such counts followed large changes of a gradient, but not always those of about 10%.", "Where the asymmetry is near 1, Vzz's sign and axis say little.", "The remaining notes are on the crystal's structure and ground state.", "The crystal's structure is within 0.1 Å of space group C2.", "The magnetic order is undecided, since the lowest states are too close to rank with confidence.", "The gap depends on the order: in r²SCAN+U+rVV10 and on the same k-points, another state, with opposed spins and no net moment, has a gap that is 0.17 eV wider.", "The electrons with a U may settle in several states, and this is the lowest that a search found in this cell."]}, "run_times": {"this_property": ["r²SCAN+U+rVV10 single point with electric field gradients (9 atoms, 192 k-points, spin-polarised): 77 s on 16 vCPUs (Intel Xeon).", "r²SCAN+U+rVV10 single point (9 atoms, 192 k-points, spin-polarised): 2.1 min on 16 vCPUs (Intel Xeon).", "Together these used 55 vCPU-minutes."]}}